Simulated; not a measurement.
{"formula": "AgNiF4", "space_group": "Cmmm", "property": "magnetic ordering temperature, exchange couplings and magnons", "method": {"name": "r²SCAN linear response, with a classical Monte Carlo", "program": "The DFT code and UppASD 6.0.2"}, "notes": ["The spins are turned slightly, with all the electrons free to relax, and the energy is mapped on E = −Σ J e·e over pairs of unit vectors, so a positive J favours parallel spins.", "The response leaves out the U with which the crystal was relaxed.", "The Curie–Weiss temperature is much rougher than an ordering temperature, and can have the wrong sign where couplings compete.", "A coupling's neighbours are the number of such pairs that an atom of its first site has, on average.", "The remaining notes are on the crystal's structure and ground state.", "r²SCAN+U can choose the wrong magnetic order, or give one to a crystal that really has none."], "caution": "Some of these results are doubtful; see the notes after them.", "structure": {"cell": {"a": 6.764, "b": 7.072, "c": 3.21}, "sites": [["Ag", "2a", 0, 0, 0], ["Ni", "2c", 0.5, 0, 0.5], ["F", "4g", 0.3119, 0, 0], ["F", "4j", 0, 0.2279, 0.5]], "relaxed_in": "r²SCAN+U (U = 2.4 eV on Ni)", "starting_structure": "a calculated one from the Open Quantum Materials Database"}, "values": {"curie_temperature_K": 193, "mean_field_temperature_K": 251, "curie_weiss_temperature_K": -186, "model_keeps_the_order": true, "magnon_bandwidth_meV": 203, "spin_wave_stiffness_meV_Å2": 628, "exchange_stiffness_pJ_per_m": 3.3, "mean_spins_with_what_they_induce_μB": {"Ag": 0.78, "Ni": 1.77}, "chief_couplings": [{"pair": "Ag–Ag", "distance_Å": 3.21, "neighbours": 2, "spins": "parallel", "J_meV": 1.5}, {"pair": "Ag–Ag", "distance_Å": 5.85, "neighbours": 8, "spins": "parallel", "J_meV": 0.38}, {"pair": "Ni–Ni", "distance_Å": 3.21, "neighbours": 2, "spins": "parallel", "J_meV": -5.6}, {"pair": "Ni–Ni", "distance_Å": 7.07, "neighbours": 2, "spins": "parallel", "J_meV": 1.0}, {"pair": "Ni–Ni", "distance_Å": 7.77, "neighbours": 4, "spins": "parallel", "J_meV": 1.0}, {"pair": "Ag–Ni", "distance_Å": 3.74, "neighbours": 4, "spins": "opposed", "J_meV": -9.8}, {"pair": "Ag–Ni", "distance_Å": 3.88, "neighbours": 4, "spins": "opposed", "J_meV": -6.1}]}, "ground_state": {"method": "r²SCAN+U", "program": "dft", "energy_above_hull_meV_per_atom": 68, "magnetic_order": "ferrimagnetic"}, "notes_on_the_results": {"notes": ["An oxide or a halide without a gap is often a false metal, whose couplings can be far from the real crystal's.", "In this calculation it is a metal. Divalent silver is like divalent copper, for which KCuF₃ came out over four times too warm, and it has hardly been tested here.", "All of one atom's couplings add up to: Ag +71.5, Ni +57.5 meV. In such a sum each counts as positive where it favours this order. The model fades them out between 12 and 24 Å, and each sum is of the faded ones, though the chief couplings are given whole. In the model, parallel spins lie 62 meV per spin above this order, with the structure held.", "In the model this order is stable against every small turn, so no spiral, canting or other order lies lower.", "Pairs with the small moments of Ag carry 88% of the couplings. Such moments change their size as they turn, which the model leaves out, so the temperatures are rough. In a ferrimagnet the Curie–Weiss temperature describes only the susceptibility far above the transition, and says little about the transition itself.", "The magnons are from linear spin-wave theory without anisotropy. Their stiffness is the geometric mean of three principal values that run from 280 to 990 meV Å². The higher magnons would be broadened by the electrons' spin flips.", "The response is on a k-mesh of 1,500 points, with a smearing of 0.1 eV.", "A metal's distant couplings converge slowly. In our test on 142 metals of up to 16 atoms, by the force theorem, a k-mesh 1.5 times as fine, with the couplings faded out by 36 Å, changed the mean-field temperature by a median 1%. It changed those stiffnesses and magnon speeds that we would give as values by a median 3%, and one in ten by over 14%, and it reversed the order's stability against small turns in 9 of the metals.", "The remaining notes are on the crystal's structure and ground state.", "Another structure of this formula, one from Alexandria in space group P2_1/c, lies 45 meV per atom below the crystal.", "The crystal comes out as a metal with its U, which suits insulators: a U favours moments, and an order of charges or orbitals that would open a gap can be missed."]}, "run_times": {"this_property": ["r²SCAN single point (6 atoms, 192 k-points, spin-polarised, light settings): 22 s on 4 vCPUs (Intel Xeon).", "r²SCAN single point with exchange couplings (6 atoms, 1,500 k-points, spin-polarised): 4.0 min on 8 vCPUs (Intel Xeon).", "UppASD, classical Heisenberg Monte Carlo temperature scan with the model's ground state and spin waves (2 spins and 1,482 couplings per cell, supercells of some thousands of spins): 3.9 min on 2 vCPUs (AMD EPYC).", "Together these used 41 vCPU-minutes."]}}